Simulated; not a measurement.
{"property": "cleavage", "host": "ZrAl3", "host_structure": "D0₂₃", "plane": "(1 0 1)", "series": ["The cleavage of D0₂₃ ZrAl3", "The cleavage of D0₂₃ crystals on (1 0 1)"], "definition": "The work of separation is the energy to part the crystal at a cut, per unit area, and so is the sum of the two new faces' energies. The rigid one moves the two sides apart with no atom relaxed, and the traction is its slope with the opening. The cut is the one with the lowest relaxed work that was found in the plane's own cell, and the lowest work also counts any wider cell that was searched. Griffith's toughness is the stress intensity at which a sharp mode-I crack on this plane releases the lowest work, by anisotropic elasticity in plane strain. It is given as a range over the directions of the crack's front. It leaves out lattice trapping and plastic flow, so a ductile metal's real toughness is far higher. The z axis is the plane's normal, so a slab's upper face is (1 0 1).", "method": "r²SCAN in VASP 6.6.1 (a patched build), on 32 atoms that are 15.6 Å thick, in a cell of 4.00 × 9.06 Å at 77°, with about 12.5 Å of vacuum once they're apart. The learned potential PET-MAD ranked 21 cuts of the plane's own cell, and searched the lowest for other forms, in 210 relaxations from shakes and bursts of heat. It searched 2 doubled cells likewise, for reconstructions and stepped cuts, in 964 more. r²SCAN then relaxed the starts that are listed, and every value and structure here is DFT's. No atom was added or removed, and a reconstruction of a longer period would be missed. Proposed forms in which a layer peels off were left out, since in a metastable crystal they begin another phase. So were clean faces on which the search's heat or hard shakes had put an atom on another element's site, or sunk one metal below another, which takes diffusion. The slab's middle, with 8 of its atoms, was held as in the crystal. The rest was relaxed on 16 k-points, and the energy is on 45 k-points, with Methfessel–Paxton smearing of 0.2 eV and, where its faces differ, a dipole correction. A relaxation had that only if the slab has a gap and its two vacuum levels differ by over 1 eV. The closed cell has the same points in the plane, and its cut was opened by lengthening its third vector, with fewer points along that as it opens, which can move the curve's tail by up to 3% of the work. All values are from plane waves to 600 eV and the PAW datasets Zr_sv_GW and Al. Stresses were corrected for the basis's Pulay stress. Moments, parallel on each face, were tried on any d elements among the atoms that lose bonds. A magnetic state is given if it's over 4 meV lower, so where moments are just setting in, a traction can be too high by a few per cent of the peak. PBEsol, RPBE and r²SCAN+rVV10 repeated the key energies, and the traction at r²SCAN's peak, as single points on its structures, strained to their own lattices, but for r²SCAN+rVV10, which is on r²SCAN's. The other functionals had the starting moments of r²SCAN's magnetic states, and tried no others. Bader's charges are from critic2. Neighbours are listed out to 3.45 Å, or to 1.22 times the nearest one's distance if that is more, and gaps are those on the k-mesh. There is no spin–orbit coupling, zero-point motion or temperature.", "known_errors": "The main method missed its check against published measurements, most of them taken from abstracts or at second hand: Griffith's toughness was off by 64% (1.3 MPa√m) at the median of 12 measured planes of metallic crystals, and too low in 9, as plastic flow adds to the real one, and the order was right in 60% of the pairs whose measurements differ by over 30%. The plane of lowest toughness was one that is seen to cleave most readily in 36 of 47 crystals. In a sample of planes, a finer k-mesh or a thicker slab moved the work by under 1%, but by 3% where a face reconstructs deeply. Single points in a second code, our DFT code, on the same structures gave most works within 2%, and all within about 4%. With dispersion a slab still attracts its images: twice the vacuum raised such functionals' works by up to 0.013 J/m², which is 3% of a layered crystal's. A harder search of the wider cells was then added wherever a wider form competes, except in metallic elements, but such a plane may have a still lower one. The traction is that of the cut of the lowest rigid work, and on the learned potential another cut's peak is over 10% lower in 4% of planes.", "rigid_work_of_separation_J_per_m2": {"r2SCAN": 3.93, "PBEsol": 4.0, "RPBE": 3.38, "r2SCAN+rVV10": 4.27}, "relaxed_work_of_separation_J_per_m2": {"r2SCAN": 3.68, "PBEsol": 3.81, "RPBE": 3.18, "r2SCAN+rVV10": 4.03}, "relaxed_work_of_separation_in_a_wider_cell_J_per_m2": {"r2SCAN": 3.6, "PBEsol": 3.77, "RPBE": 3.12, "r2SCAN+rVV10": 3.95}, "agreement_on_the_lowest_work": "The methods span 0.83 J/m², or 23% of their mean size.", "peak_traction_GPa": {"r2SCAN": 25.1, "PBEsol": 24.2, "RPBE": 21.7, "r2SCAN+rVV10": 25.7}, "agreement_on_the_traction": "The methods span 4 GPa, or 17% of their mean size.", "opening_at_the_peak_r2SCAN_ang": 0.67, "Griffith_toughness_r2SCAN_MPa_sqrt_m": [0.89, 0.91], "stiffness_along_the_normal_r2SCAN_GPa": 227, "cut": {"bonds_broken_in_the_cell": "4 Al–Al of 2.83 Å, 4 Zr–Al of 2.83 Å, 2 Zr–Al of 2.86 Å, 2 Al–Al of 2.93 Å, 4 Al–Al of 2.94 Å, 2 Zr–Al of 3.02 Å", "outermost_atoms": "1 Al on both faces", "gap_between_its_atomic_planes_ang": 0.49, "bonds_broken_per_nm2": 51.0, "rigid_work_per_broken_bond_r2SCAN_eV": 0.48}, "perfect_crystal_r2SCAN": {"space_group": "I4/mmm (139)", "conventional_cell_to_which_the_indices_refer": {"a_ang": 3.999, "c_ang": 17.208}, "atoms": [{"element": "Al", "neighbours_ang": "4 Al at 2.828, 4 Zr at 2.858, 4 Al at 2.944", "bader_charge_e": -0.33}, {"element": "Al", "neighbours_ang": "4 Zr at 2.830, 4 Al at 2.929, 4 Al at 2.944", "bader_charge_e": -0.25}, {"element": "Al", "neighbours_ang": "4 Al at 2.828, 4 Al at 2.929, 4 Zr at 3.017", "bader_charge_e": -0.23}, {"element": "Zr", "neighbours_ang": "4 Al at 2.830, 4 Al at 2.858, 4 Al at 3.017", "bader_charge_e": 0.8}]}, "rigid_opening_r2SCAN": {"columns": ["opening_ang", "energy_J_per_m2", "traction_GPa"], "rows": ["0 | 0.0 | 0.14", "0.15 | 0.092 | 11.4", "0.3 | 0.323 | 18.9", "0.45 | 0.641 | 23.1", "0.6 | 1.005 | 24.9", "0.67 | 1.181 | 25.1", "0.8 | 1.505 | 24.5", "1.05 | 2.079 | 21.2", "1.4 | 2.713 | 15.2", "1.9 | 3.283 | 8.06", "2.6 | 3.647 | 3.27", "3.6 | 3.831 | 1.18", "apart | 3.932 | –"]}, "starts_on_the_coarser_mesh_r2SCAN": [{"start": "the rigid cut", "work_J_per_m2": 3.68, "ended": "as the one given"}, {"start": "the rigid cut", "cut": {"bonds_broken_in_the_cell": "4 Zr–Al of 2.83 Å, 4 Al–Al of 2.83 Å, 2 Zr–Al of 2.86 Å, 4 Al–Al of 2.93 Å, 2 Al–Al of 2.94 Å, 2 Zr–Al of 3.02 Å", "outermost_atoms": "1 Al on both faces", "gap_between_its_atomic_planes_ang": 0.48}, "work_J_per_m2": 3.78}, {"start": "the rigid cut", "cut": {"bonds_broken_in_the_cell": "4 Al–Al of 2.83 Å, 4 Zr–Al of 2.83 Å, 4 Zr–Al of 2.86 Å, 2 Al–Al of 2.93 Å, 2 Al–Al of 2.94 Å, 2 Zr–Al of 3.02 Å", "outermost_atoms": "1 Zr on the upper face and 1 Al on the lower", "gap_between_its_atomic_planes_ang": 0.46}, "work_J_per_m2": 4.02}, {"start": "a shake of the best", "work_J_per_m2": 3.68}, {"start": "the potential's lowest", "cells": 2, "cut": "another, which is stepped", "work_J_per_m2": 3.6, "ended": "as the one given"}, {"start": "the potential's lowest", "cells": 2, "work_J_per_m2": 3.61}], "relaxed_slab_r2SCAN": {"work_function_eV": {"upper_face": 4.1, "lower_face": 4.68}, "outermost_atoms_of_the_upper_face": [{"element": "Al", "depth_ang": 0.0, "moved_outwards_ang": -0.12, "moved_sideways_ang": 0.71, "neighbours_ang": "2 Al at 2.567, 1 Al at 2.635, 2 Zr at 2.928", "bader_charge_e": -0.43}, {"element": "Al", "depth_ang": 0.47, "moved_outwards_ang": -0.11, "moved_sideways_ang": 0.16, "neighbours_ang": "2 Al at 2.567, 1 Al at 2.824, 2 Zr at 2.845, 2 Al at 2.876, 1 Zr at 3.051", "bader_charge_e": -0.21}, {"element": "Zr", "depth_ang": 0.89, "moved_outwards_ang": -0.01, "moved_sideways_ang": 0.06, "neighbours_ang": "2 Al at 2.811, 3 Al at 2.844, 2 Al at 2.867, 1 Al at 3.006", "bader_charge_e": 0.88}, {"element": "Al", "depth_ang": 1.26, "moved_outwards_ang": 0.08, "moved_sideways_ang": 0.03, "neighbours_ang": "2 Al at 2.830, 2 Zr at 2.867, 1 Al at 2.891, 2 Zr at 2.911, 1 Al at 2.961", "bader_charge_e": -0.47}, {"element": "Zr", "depth_ang": 1.75, "moved_outwards_ang": 0.05, "moved_sideways_ang": 0.04, "neighbours_ang": "2 Al at 2.837, 1 Al at 2.867, 2 Al at 2.911, 2 Al at 2.928, 3 Al at 3.045, 1 Al at 3.051", "bader_charge_e": 0.95}], "outermost_atoms_of_the_lower_face": [{"element": "Al", "depth_ang": 0.0, "moved_outwards_ang": 0.04, "moved_sideways_ang": 0.24, "neighbours_ang": "2 Al at 2.810, 1 Zr at 2.875, 2 Al at 2.938, 1 Zr at 2.983", "bader_charge_e": -0.13}, {"element": "Al", "depth_ang": 0.56, "moved_outwards_ang": -0.04, "moved_sideways_ang": 0.21, "neighbours_ang": "3 Al at 2.800, 2 Zr at 2.900, 2 Al at 2.938, 1 Al at 3.009", "bader_charge_e": -0.14}, {"element": "Al", "depth_ang": 1.05, "moved_outwards_ang": -0.04, "moved_sideways_ang": 0.02, "neighbours_ang": "4 Al at 2.800, 1 Al at 2.851, 3 Zr at 3.007", "bader_charge_e": -0.41}, {"element": "Zr", "depth_ang": 1.39, "moved_outwards_ang": 0.14, "moved_sideways_ang": 0.04, "neighbours_ang": "4 Al at 2.872, 1 Al at 2.901, 1 Al at 2.983, 2 Al at 3.007, 1 Al at 3.096", "bader_charge_e": 0.99}, {"element": "Al", "depth_ang": 1.87, "moved_outwards_ang": 0.11, "moved_sideways_ang": 0.06, "neighbours_ang": "2 Al at 2.810, 2 Al at 2.869, 2 Zr at 2.875, 2 Zr at 2.897, 1 Al at 2.972, 1 Al at 2.993, 1 Al at 3.009", "bader_charge_e": -0.34}], "structure": {"cell_ang": [[3.999, 0.0, 0.0], [2.0, 8.833, 0.0], [0.0, 0.0, 27.6]], "atoms_ang": ["Al 0.000 0.216 6.213", "Al 0.000 -10.694 6.776", "Al 0.000 -3.756 7.262", "Zr 0.000 -14.809 7.599", "Al -2.000 0.849 8.083", "Zr 0.000 -1.139 8.748", "Al -2.000 -3.311 9.177", "Al 0.000 -5.417 9.579", "Al 0.000 1.352 10.079", "Al 0.000 -9.549 10.634", "Al 0.000 -2.862 11.124", "Zr 0.000 -13.893 11.621", "Al -2.000 1.810 12.093", "Zr 0.000 -0.179 12.555", "Al -2.000 -2.380 13.067", "Al 0.000 -4.465 13.551", "Al 0.000 2.263 14.040", "Al 0.000 -8.675 14.530", "Al 0.000 -1.927 15.014", "Zr 0.000 -12.961 15.526", "Al -2.000 2.735 16.006", "Zr 0.000 0.746 16.435", "Al -2.000 -1.484 16.949", "Al 0.000 -3.590 17.502", "Al 0.000 3.194 17.999", "Al 0.000 -7.672 18.399", "Al 0.000 -0.992 18.763", "Zr 0.000 -12.013 19.472", "Al -2.000 3.594 19.960", "Zr 0.000 1.573 20.331", "Al -2.000 -0.408 20.746", "Al 0.000 -1.946 21.219"]}}, "slab_in_the_wider_cell_r2SCAN": {"cell": "8.00 × 9.06 Å at 77°", "sort": "a stepped cut, which shares the atoms otherwise between the sides", "work_function_eV": {"upper_face": 4.16, "lower_face": 4.02}, "outermost_atoms_of_the_upper_face": [{"element": "Al", "depth_ang": 0.0, "neighbours_ang": "2 Al at 2.550, 1 Al at 2.600, 2 Zr at 2.961", "bader_charge_e": -0.37}, {"element": "Al", "depth_ang": 0.49, "neighbours_ang": "1 Al at 2.547, 1 Al at 2.700, 1 Al at 2.813, 1 Zr at 2.850, 1 Al at 2.935, 1 Zr at 2.935, 1 Zr at 3.013", "bader_charge_e": -0.3}, {"element": "Al", "depth_ang": 0.5, "neighbours_ang": "1 Al at 2.554, 1 Al at 2.689, 1 Al at 2.801, 1 Zr at 2.864, 1 Al at 2.928, 1 Zr at 2.935, 1 Zr at 3.023", "bader_charge_e": -0.41}, {"element": "Zr", "depth_ang": 0.88, "neighbours_ang": "2 Al at 2.813, 1 Al at 2.860, 1 Al at 2.872, 1 Al at 2.899, 2 Al at 2.935, 1 Al at 2.971", "bader_charge_e": 0.93}, {"element": "Zr", "depth_ang": 0.94, "neighbours_ang": "2 Al at 2.778, 1 Al at 2.795, 1 Al at 2.829, 2 Al at 2.849, 1 Al at 2.864, 1 Al at 3.019", "bader_charge_e": 0.82}], "outermost_atoms_of_the_lower_face": [{"element": "Al", "depth_ang": 0.0, "neighbours_ang": "2 Al at 2.591, 1 Zr at 2.818, 1 Zr at 2.842, 1 Al at 2.936, 1 Al at 2.971", "bader_charge_e": -0.19}, {"element": "Al", "depth_ang": 0.43, "neighbours_ang": "1 Al at 2.590, 1 Al at 2.691, 1 Al at 2.719, 1 Zr at 2.873, 1 Zr at 2.933, 1 Al at 2.965, 1 Al at 3.087", "bader_charge_e": -0.24}, {"element": "Al", "depth_ang": 0.43, "neighbours_ang": "1 Al at 2.593, 1 Al at 2.667, 1 Al at 2.756, 1 Zr at 2.891, 1 Al at 2.930, 1 Zr at 2.948, 1 Al at 3.087", "bader_charge_e": -0.25}, {"element": "Al", "depth_ang": 0.96, "neighbours_ang": "1 Al at 2.719, 1 Al at 2.756, 1 Al at 2.802, 2 Zr at 2.833, 1 Al at 2.835, 1 Al at 2.868, 1 Al at 3.159", "bader_charge_e": -0.04}, {"element": "Al", "depth_ang": 1.06, "neighbours_ang": "1 Al at 2.594, 2 Al at 2.621, 2 Zr at 2.918, 1 Al at 3.327", "bader_charge_e": -0.35}], "structure": {"cell_ang": [[7.998, 0.0, 0.0], [2.0, 8.833, 0.0], [0.0, 0.0, 28.6]], "atoms_ang": ["Al -1.992 -1.767 7.729", "Al 1.994 -3.330 10.257", "Al -0.003 -5.413 10.617", "Al 4.002 -5.410 10.628", "Al -0.455 0.413 7.202", "Al 4.457 0.452 7.206", "Al -0.005 -11.182 7.829", "Al 4.028 -6.364 6.773", "Al -0.121 -3.777 8.290", "Al 4.125 -3.824 8.242", "Zr -0.037 -14.700 8.662", "Zr 4.033 -14.785 8.709", "Al -2.009 0.956 9.330", "Al 2.017 0.838 8.783", "Zr 0.034 -1.098 9.596", "Zr 3.970 -1.117 9.584", "Al -2.005 -3.271 10.171", "Al 2.000 -2.380 14.040", "Al 0.000 -4.465 14.525", "Al 3.999 -4.465 14.525", "Al 0.050 1.347 11.087", "Al 3.945 1.358 11.065", "Al 0.003 -9.582 11.574", "Al 3.999 -9.584 11.588", "Al -0.016 -2.834 12.096", "Al 4.012 -2.833 12.099", "Zr 0.000 -13.866 12.604", "Zr 3.999 -13.866 12.604", "Al -2.000 1.810 13.067", "Al 2.000 1.810 13.067", "Zr 0.000 -0.179 13.529", "Zr 3.999 -0.179 13.529", "Al -2.000 -2.380 14.040", "Al 2.011 -1.484 17.937", "Al -0.005 -3.589 18.449", "Al 3.996 -3.573 18.509", "Al 0.000 2.263 15.014", "Al 3.999 2.263 15.014", "Al 0.000 -8.675 15.503", "Al 3.999 -8.675 15.503", "Al 0.000 -1.927 15.988", "Al 3.999 -1.927 15.988", "Zr 0.004 -12.964 16.522", "Zr 3.993 -12.963 16.522", "Al -2.002 2.729 16.973", "Al 1.999 2.729 16.962", "Zr -0.001 0.752 17.406", "Zr 3.997 0.741 17.417", "Al -2.013 -1.486 17.933", "Al 2.108 -0.468 21.692", "Al -0.008 -1.809 22.191", "Al 5.883 -0.464 21.704", "Al -0.006 3.190 18.982", "Al 3.999 3.195 18.959", "Al -0.002 -7.723 19.380", "Al 4.000 -7.710 19.384", "Al -0.005 -0.974 19.729", "Al 3.994 -1.050 19.866", "Zr -0.068 -12.049 20.445", "Zr 4.049 -12.028 20.441", "Al -1.981 3.622 20.938", "Al 1.980 3.579 20.928", "Zr -0.003 1.537 21.316", "Zr 4.005 1.632 21.253"]}}, "run_times": ["r²SCAN relaxation of the crystal, in VASP (8 atoms): 1,007 s on 32 vCPUs (Intel Xeon).", "a search of cuts and their faces on the learned potential PET-MAD (32 atoms): 467 s on 16 vCPUs (Intel Xeon).", "r²SCAN relaxation of a slab, in VASP, 7 runs (32 to 64 atoms): 790 to 6,324 s each on 32 vCPUs (AMD EPYC).", "r²SCAN trial of moments, in VASP, 2 runs (32 to 64 atoms): 828 to 4,464 s each on 32 vCPUs (AMD EPYC).", "r²SCAN relaxation of a slab, from a shake, in VASP (32 atoms): 1,645 s on 32 vCPUs (AMD EPYC).", "r²SCAN single point of a slab, in VASP, 7 runs (32 to 64 atoms): 405 to 7,266 s each on 32 vCPUs (AMD EPYC, Intel Xeon).", "r²SCAN single point of the closed cell, in VASP (32 atoms): 515 s on 32 vCPUs (AMD EPYC).", "r²SCAN single point of a partly opened cut, in VASP, 11 runs (32 atoms): 287 to 577 s each on 32 vCPUs (AMD EPYC, Intel Xeon).", "PBEsol relaxation of the crystal, in VASP (8 atoms): 119 s on 32 vCPUs (AMD EPYC).", "PBEsol single point of the closed cell, in VASP (32 atoms): 251 s on 32 vCPUs (AMD EPYC).", "PBEsol single point of a slab, in VASP, 4 runs (32 to 64 atoms): 285 to 1,686 s each on 32 vCPUs (AMD EPYC, Intel Xeon).", "PBEsol single point of a partly opened cut, in VASP (32 atoms): 243 s on 32 vCPUs (AMD EPYC).", "RPBE relaxation of the crystal, in VASP (8 atoms): 197 s on 32 vCPUs (AMD EPYC).", "RPBE single point of the closed cell, in VASP (32 atoms): 270 s on 32 vCPUs (AMD EPYC).", "RPBE single point of a slab, in VASP, 4 runs (32 to 64 atoms): 392 to 2,439 s each on 32 vCPUs (AMD EPYC, Intel Xeon).", "RPBE single point of a partly opened cut, in VASP (32 atoms): 219 s on 32 vCPUs (AMD EPYC).", "r²SCAN+rVV10 single point of the closed cell, in VASP (32 atoms): 353 s on 32 vCPUs (Intel Xeon).", "r²SCAN+rVV10 single point of a slab, in VASP, 4 runs (32 to 64 atoms): 899 to 5,082 s each on 32 vCPUs (AMD EPYC).", "r²SCAN+rVV10 single point of a partly opened cut, in VASP (32 atoms): 394 s on 32 vCPUs (AMD EPYC).", "a search of faces in a wider cell on the learned potential PET-MAD, 5 runs (64 atoms): 725 to 2,467 s each on 16 vCPUs (AMD EPYC, Intel Xeon).", "r²SCAN phonons and stiffness of the unstrained crystal, in VASP (32 atoms): 8,121 s on 32 vCPUs (Intel Xeon)."]}